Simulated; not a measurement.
{"step": "SiBr2CH3* → CH3* + SiBr2*", "face": "NbSi₂(10-12)", "about": "Part of a network of reactions for the thermal atomic layer deposition of NbSi2 on itself. The slab was cut from the crystal at rev-vdW-DF2's lattice (a = 4.810, c = 6.607 Å), and is 7.6 Å thick, with its lowest 52% of atoms held and Si outermost. In rev-vdW-DF2 it had the lowest surface energy, by only 1 to 3%, of 24 endings of 6 low-index faces that aren't polar, each in its smallest cell, at chemical potentials midway between those of the film's equilibria with its two neighbouring solids. In rev-vdW-DF2's tests of this slab with Cl, CO and an adatom, a finer k-mesh than the energies' moved an energy of adsorption by up to 0.006 eV (0.5%), a wider cell (where the site was the same) by 0.01 eV (1.0%), and more held layers by 0.03 eV (2.5%), where the percentages are of those energies' mean size.", "method": "Plane-wave PAW DFT in our DFT code. rev-vdW-DF2 made the structures and vibrations, from starts that learned potentials proposed, and r²SCAN+rVV10, optB88-vdW and RPBE are single points on those structures. optB88-vdW is close kin to rev-vdW-DF2, so their agreement shows little, and RPBE has no dispersion, so it binds large fragments too weakly. A star marks what is adsorbed. Each fragment is alone in its cell on a clean face, where a film that grows is crowded and rough. Energies are electronic, with no zero-point energy unless they say so. The slab is Nb27Si60, with its lowest 45 atoms held, in a cell of 1.53 nm² by 25 Å, with a dipole correction. Its k-mesh is 2×2 shifted for structures and 3×3 shifted for energies, which are extrapolated from a Gaussian smearing of 0.2 eV. Each energy had a search for lower electronic states. rev-vdW-DF2's also tested for a magnet, and the other methods have spin only where it found one. Wavenumbers are with the slab held still, so by the reduced mass the stretch of a bond to one of its atoms is too low, by up to about half where that atom is much the lighter. Reactants and products are each at their lowest found, and apart, from runs that aren't among those timed here. Atoms count as bonded within 1.22 times the sum of their covalent radii plus 0.1 Å, and hollows of different stacking aren't told apart.", "search": "The learned potential PET-MAD began 18 scans and 40 guesses with the bonds half made, and refined the lowest, which it also tried at 24 other places. Another learned potential climbed from 32 copies of the lowest tops. DFT tried 2 of the lowest paths, and a lower one may exist. Moves between sites and conformers are taken to be faster than the step. One calculator jumped between all these structures, which is the likely cause of any warning on its trajectory's energy.", "known_errors": ["Against 15 barriers of small molecules on Ru, Rh, Ir and NiAl, derived from measurements (three are those of functionals that match molecular beams, one of them RPBE), the mean absolute error was 0.41 eV (46% of the mean size) in rev-vdW-DF2, 0.50 (55%) in r²SCAN+rVV10, 0.35 (39%) in optB88-vdW and 0.16 (18%) in RPBE. On average rev-vdW-DF2 put the 7 from the gas 0.56 eV (77%) too low, the 5 splittings on the surface 0.29 eV (31%) too low and the 3 recombinations 0.28 eV (22%) too high. In rev-vdW-DF2, 29 differences between them of over 0.2 eV (0.87 on average) were 58% off, and 86% had the right sign. So rev-vdW-DF2 missed our pass mark (0.2 eV and 25%, with differences under 50% off and 85% right in sign). RPBE met it. Trends between faces are barely tested. No measured case had a halogen, a precursor or a large ligand, or was on Mo or a silicide.", "A random 162 steps were searched again on PET-MAD alone, about three times as hard and from another seed. In rev-vdW-DF2 its top was over 0.1 eV lower (about 14% of a typical barrier) in 24, and that much higher in 11. Only 10 of the lower ones were converged saddles that lead to the products, and those were at most 0.5 eV lower.", "As a test of the program alone, VASP made r²SCAN+rVV10 single points on the same structures for 1099 steps of smaller fragments without spin. Its barriers differed from our DFT code's by a mean 0.004 eV (0.6% of their mean size), and by at most 0.03."], "outcome": "The top is a saddle that was converged on DFT's forces, with a negative curvature along its mode. DFT relaxations from its two sides gave the structures before and after it. Those could stop at 0.05 eV/Å, so either may be a shelf and no true minimum.", "top_above_the_reactants_eV": {"rev-vdW-DF2": 1.02, "r²SCAN+rVV10": 1.01, "optB88-vdW": 1.08, "RPBE": 1.03, "range": "0.07 eV, 7% of their mean size (0.07 eV without RPBE)"}, "reaction_energy_eV": {"rev-vdW-DF2": 0.01, "r²SCAN+rVV10": -0.1, "optB88-vdW": 0.08, "RPBE": 0.06, "range": "0.18 eV, of values near zero (0.18 eV without RPBE)", "signs": "differ"}, "rates": {"about": "By transition-state theory, at kT/h over the highest in free energy of the top and the two sides, with no tunnelling, diffusion or count of equivalent paths. Where two fragments meet, a constant is per site, and is to be multiplied by both coverages. The adsorbate's atoms vibrate harmonically on a rigid slab, with imaginary modes and those under 50 cm⁻¹ raised to that, which understates the entropy of what is loosely bound.", "°C": [200, 300, 400], "forward": {"rev-vdW-DF2_zero_point_change_to_the_top_eV": -0.03, "rev-vdW-DF2_prefactor_over_the_top_at_300_°C_per_s": "1.6e+12", "log10_rate_constant_per_s": {"rev-vdW-DF2": [1.7, 3.5, 4.8], "r²SCAN+rVV10": [1.8, 3.6, 4.9], "optB88-vdW": [1.1, 3.0, 4.4], "RPBE": [1.5, 3.4, 4.7], "range": [0.7, 0.6, 0.5], "range_without_RPBE": [0.7, 0.6, 0.5]}}, "backward": {"rev-vdW-DF2_zero_point_change_to_the_top_eV": -0.01, "rev-vdW-DF2_prefactor_over_the_top_at_300_°C_per_s": "4.0e+12", "log10_rate_constant_per_s": {"rev-vdW-DF2": [1.9, 3.8, 5.1], "r²SCAN+rVV10": [0.9, 2.9, 4.4], "optB88-vdW": [2.1, 3.9, 5.2], "RPBE": [2.4, 4.2, 5.5], "range": [1.5, 1.3, 1.1], "range_without_RPBE": [1.2, 1.0, 0.8]}}}, "in_rev-vdW-DF2": {"apart": {"SiBr2CH3*": "Si to 1 Nb; Br to 1 Nb", "SiBr2*": "Si to 1 Nb and 1 Si; Br to 1 Nb", "CH3*": "C to 1 Nb and 1 Si; H to 1 Nb"}, "along_the_path": {"before": {"eV_against_the_top_on_the_structures_mesh": -0.99, "parting_C1–Si5_Å": 1.89, "bonded": "Si to 1 Nb; Br to 1 Nb"}, "top": {"eV_against_the_top_on_the_structures_mesh": 0.0, "parting_C1–Si5_Å": 2.25, "bonded": "C to 1 Si; Si to 1 Nb and 1 Si; Br to 1 Nb"}, "after": {"eV_against_the_top_on_the_structures_mesh": -1.04, "parting_C1–Si5_Å": 3.9, "bonded": "C to 1 Nb and 1 Si; H to 1 Nb; Si to 1 Nb and 1 Si; Br to 1 Nb"}}, "at_the_top": {"bonds_to_the_slab_Å": {"C1–Si(s)": [2.15], "Si5–Si(s)": [2.5], "Si5–Nb(s)": [2.52], "Br7–Nb(s)": [2.98]}, "own_bonds_Å": {"C1–H2": 1.1, "C1–H3": 1.11, "C1–H4": 1.1, "C1–Si5": 2.25, "Si5–Br6": 2.28, "Si5–Br7": 2.37}, "bader_charge_e": -0.63, "bader_charges_e": {"C1": -0.7, "H2": 0.04, "H3": 0.06, "H4": 0.06, "Si5": 1.13, "Br6": -0.63, "Br7": -0.59}, "work_function_eV": {"clean": 4.98, "with_it": 4.78}, "d_band_centre_of_the_bonded_atoms_when_clean_eV": 0.62, "largest_move_of_a_slab_atom_Å": 0.18, "wavenumbers_cm-1": "252i 30 47 65 80 88 139 158 233 262 309 352 425 610 709 1203 1364 1373 2890 2946 3020", "structure_Å": "C1 0.00 0.00 2.17; H2 1.05 -0.32 2.29; H3 -0.52 -0.24 3.12; H4 -0.07 1.10 2.11; Si5 -1.44 -1.62 1.59; Br6 -1.45 -2.72 3.58; Br7 -3.18 -0.03 1.80; Si(s) -0.16 -0.15 0.03; Nb(s) -1.16 -2.54 -0.74; Nb(s) -2.56 0.37 -1.08"}}, "run_times": ["a search for a fragment's poses with the learned potential PET-MAD (94 atoms): 408 s on 16 vCPUs (AMD EPYC).", "a search for a step's saddles with the learned potential PET-MAD (94 atoms): 1,666 s on 16 vCPUs (Intel Xeon).", "rev-vdW-DF2 search for a saddle and its ends in our DFT code, with the learned potential PET-MAD choosing the steps (94 atoms): 737 s on 16 vCPUs (AMD EPYC).", "rev-vdW-DF2 relaxation of a slab in our DFT code (87 atoms): 33 s on 16 vCPUs (AMD EPYC).", "rev-vdW-DF2 single point on a slab in our DFT code, with a search for lower electronic states, 3 runs (87 to 94 atoms): 16 to 212 s each on 16 vCPUs (AMD EPYC).", "r²SCAN+rVV10 single point on a slab in our DFT code, with a search for lower electronic states, 2 runs (87 to 94 atoms): 89 to 168 s each on 16 vCPUs (AMD EPYC).", "optB88-vdW single point on a slab in our DFT code, with a search for lower electronic states, 2 runs (87 to 94 atoms): 48 to 175 s each on 16 vCPUs (AMD EPYC, Intel Xeon).", "RPBE single point on a slab in our DFT code, with a search for lower electronic states, 2 runs (87 to 94 atoms): 24 to 68 s each on 16 vCPUs (AMD EPYC).", "searches for saddles and their ends with a learned potential, and not DFT (94 atoms): 26 s on one shared H100.", "rev-vdW-DF2 force constants of an adsorbate by finite differences in our DFT code, 2 runs (94 atoms): 223 to 328 s each on 16 vCPUs (AMD EPYC)."]}